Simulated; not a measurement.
{"formula": "Y3Ge4", "space_group": "Cmcm", "property": "phonon-limited electrical resistivity", "method": {"name": "An attempt at harmonic phonons and their coupling to the electrons by linear response in r²SCAN, without spin–orbit coupling", "program": "dft", "known_error": "In our tests, several metals that have been made had an imaginary phonon in PBEsol, and of the 48 that didn't, three had one in r²SCAN."}, "values": {"resistivity_300K_microohm_cm": null}, "structure": {"cell": {"a": 4.076, "b": 10.673, "c": 14.266}, "sites": [["Y", "4c", 0, 0.0459, 0.25], ["Y", "8f", 0, 0.3308, 0.0966], ["Ge", "4a", 0, 0, 0], ["Ge", "4c", 0, 0.7729, 0.25], ["Ge", "8f", 0, 0.3797, 0.6091]], "relaxed_in": "r²SCAN", "starting_structure": "a calculated one from the Materials Project"}, "ground_state": {"method": "r²SCAN", "program": "dft", "energy_above_hull_meV_per_atom": 1, "magnetic_order": "none"}, "notes_on_the_results": {"notes": ["No value is given. In r²SCAN it has an imaginary harmonic phonon, of 3.5i meV at q = (0.33, 0.33, 0) in the reciprocal axes of the cell that is given. The crystal may distort, or be held by its atoms' own motion, or the functional may be wrong. A mode this small can also come from too few k-points. In that phonon, Ge has 99% of the atoms' mean square displacement. That displacement is 54% along c and 42% along b. Of the mean square motion between Ge and its nearest neighbours (Ge and Y), 20% is along the bonds and the rest across them. The run stops at the first phonon past about 2.5i meV, so any that it hadn't reached may be more strongly imaginary."]}, "run_times": {"this_property": ["r²SCAN single point (14 atoms, 40 k-points): 11 s on 4 vCPUs (AMD EPYC).", "r²SCAN single point (14 atoms, 288 k-points): 9 s on 16 vCPUs (AMD EPYC).", "r²SCAN relaxation (14 atoms, 180 k-points, 3 steps): 16 s on 16 vCPUs (AMD EPYC).", "r²SCAN DFPT electron–phonon coupling with its ground state, Boltzmann resistivity and Eliashberg equations, stopped early after an imaginary phonon (14 atoms, 243 k-points, 9-point q-mesh): 94 min on 60 vCPUs (Intel Xeon).", "Together these used 94 vCPU-hours."]}}